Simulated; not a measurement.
{"property": "core-level binding energies and their shifts (XPS)", "surface": "bare α-Al₂O₃(0001)", "species": "MoF6 (molybdenum hexafluoride), adsorbed whole. Its Mo is bonded to 1 O of the surface; 2 of its F are each bonded to 1 Al of the surface. Within the slab 1 Al–O bond opened.", "structure_from": "r²SCAN+rVV10 in our DFT code relaxed it, after a search with a learned potential. It's the lowest structure found in which the adsorbate stays whole, but the search also met a lower product of a reaction. In that functional it lies at -2.32 eV from the clean slab and the free adsorbate.", "series": ["Core levels after adsorption of compounds of Mo on bare α-Al₂O₃(0001), changing the ligands", "Core levels after adsorption of the compounds MF6 on bare α-Al₂O₃(0001), changing the central atom M", "Core levels after adsorption of MoF6 on bare oxides, changing the oxide", "Core levels after adsorption of MoF6 on α-Al₂O₃(0001), changing how the surface is ended"], "slab": "The slab was cut from the bulk crystal, with 4 Al–O₃–Al layers, of which the lowest is held. Its back is bare and relaxed. Here its cell has 56 Al, 84 O, Mo and 6 F in all, on 1.37 nm², which makes 0.73 of the added species per nm².", "definition": "A binding energy is the energy that takes one electron out of that atom's core shell, with the other electrons relaxed and the nuclei held, as in the main line of an X-ray photoelectron spectrum (XPS). It counts from the clean face's vacuum level, with the substrate's own lines held where they are on the clean face, as spectra are aligned in practice. A measured spectrum counts from the sample's Fermi level, and so lies several eV lower, so it's the distances between the lines here, the substrate's included, that compare with one. A shift is this line less the other, so that a positive one is a higher binding energy. Its initial-state part is the change in the depth of the shell's Kohn–Sham level without a hole, and its final-state part is the rest, which is negative where the hole is better screened. Satellites, multiplets and vibrations are left out.", "method": "Plane-wave PAW DFT in VASP 6.6.1, in r²SCAN, HSE06 and PBEsol, all on that one structure, with a cutoff of 450 eV, real-space projectors, Gaussian smearing of 0.05 eV, the Γ point, and the Coulomb kernel cut off across the vacuum. The PAW files are Al_GW, O, Mo_sv and F. Each energy is the difference of two self-consistent total energies, with and without the hole (ΔSCF). The hole is spherical and has no spin, and the rest of the core is frozen. The runs have no spin. The electron leaves the slab. Our own classical correction turns the thin slab, with a hole in every cell, into a thick solid with one hole. It treats the hole as a charge in a layered dielectric (after Komsa and Pasquarello, Phys. Rev. Lett. 110, 095505, 2013), whose permittivity is the slab's own answer to a field in r²SCAN. With a hole the bands' fillings are held, with few or no empty bands, so VASP's warnings of too few bands and of their order are expected. The energy is minimised until a step gains under 3 meV, or for at most 16 steps (twice, if those still gain over 30), in PBEsol from the ground state's orbitals, and then in each other functional from the last one's. That aims at the state which grows out of the ground state, though where the hole pulls an empty level down, electrons can drift into it. Charges are Bader's, from critic2, and count the hole's own. They're only a rough guide to a shift, since a hole makes its atom's basin swell, and the border between two atoms of one element moves easily. So a species' gain of Bader electrons overstates what the hole draws from the slab, most of all where its atom is bonded to the surface. A bond here is a distance within about 0.4 Å of the sum of two covalent radii.", "scale": "", "known_errors": "Our lab check was on OH, water and small molecules on oxides, half of them on TiO₂. r²SCAN missed 14 measured shifts between two lines of one element in one sample by 0.30 eV on average, or 11% of their mean size (HSE06 by 0.31 eV and PBEsol by 0.29 eV), and by 1.1 at most, and had the right sign in 14 of the 14 of 0.2 eV or more. It missed 4 distances between lines of unlike elements by 0.34 eV on average, or 0.16% (HSE06 by 0.26 eV and PBEsol by 0.53 eV), and by 0.5 at most. That met our own marks. It had no case like this one, with such a species on this sort of substrate, so these values' errors may be larger. A transition metal's own line in a compound is less sure: r²SCAN missed 6 measured shifts of Ti, Cr, Fe and Co between gases by 0.45 eV on average, or 18% (HSE06 by 0.30 eV). The scale of Mo and Al is set in a metallic crystal, and carries over to other materials less well. On such scales r²SCAN's binding energies of gases were off from measurements by -0.1 to +0.1 eV for Sn, -1.2 to -0.3 eV for Ti, -1.1 to -0.3 eV for Cr, +0.3 to +0.4 eV for Fe and +0.2 to +0.9 eV for Co (at most 0.3%), and no other element was tested. A distance between such a line and another element's has that error too, and shifts between like compounds should be surer. On the molecules by which we chose the PAW files, r²SCAN's shifts differed on average from those of all-electron PySCF, whose whole core relaxes, by 0.17 eV for Mo (3%; 4 molecules; 0.04 eV in the final-state part alone), 0.03 eV for F (3%; 8 molecules; 0.01 eV in the final-state part alone), 0.03 eV for O (2%; 8 molecules; 0.05 eV in the final-state part alone) and 0.15 eV for Al (6%; 6 molecules; 0.09 eV in the final-state part alone). In tests on a few insulators and semiconductors, a line moved by 0.03 eV on average and 0.16 at most with the holes twice as far apart, at the same coverage (21 holes, in PBEsol); by 0.03 eV on average and 0.10 at most with a thicker slab (9 holes, in PBEsol); by 0.01 eV on average and 0.08 at most with a finer k-mesh (15 holes, in PBEsol); by 0.03 eV on average and 0.13 at most with a cutoff of 600 eV and exact projectors (9 holes, in r²SCAN). Between our thin slabs of one compound, the distance of the substrate's own lines from each other varies by up to about 0.4 eV (0.7 in SrTiO₃). No shift of a surface species from a free molecule was checked against measurements, and such a one also has the error of the face's vacuum level. The lines are for this coverage, and include the field of the species in the other cells. In three PBEsol tests outside metals, a quarter of the coverage moved a line by 0.14 to 0.37 eV, or 14 to 27% of the species' change to the vacuum level. A line also depends on its structure: bonds 0.02 Å shorter moved one molecule's Hf 4f by 0.22 eV.", "doubts_on_the_structure": ["It counts as whole, but has 1 Mo–F bond stretched by over 18%, and so has gone part of the way to a reaction."], "substrate": {"about": "Its own lines are of a hole on one atom near the clean slab's middle, which is only 3 Å under its outermost atoms, moved by their initial-state shifts to the mean of that element's atoms there.", "binding_energy_eV": {"Al 2p3/2": {"r²SCAN": 78.69, "HSE06": 78.57, "PBEsol": 78.47}, "O 1s": {"r²SCAN": 535.34, "HSE06": 535.24, "PBEsol": 535.46}}, "electronic_permittivity_in_the_slab's_middle_in_r²SCAN": 3.2, "change_of_the_vacuum_level_from_the_clean_face's_in_r²SCAN_eV": 0.68}, "lines": [{"line": "Mo 3d5/2", "atom": "Mo1", "which_is": "Mo in MoF6, bonded to 6 F, and to O of the surface", "atoms_like_it_with_itself": 1, "bond_lengths_ang": {"F": [1.82, 1.83, 1.85, 1.85, 2.15, 2.28], "surface O": [1.84]}, "height_over_the_clean_face's_outermost_heavy_atom_ang": 2.5, "binding_energy_eV": {"r²SCAN": null, "HSE06": null, "PBEsol": null}}, {"line": "F 1s", "atom": "F2", "which_is": "F in MoF6, bonded to Mo, and to Al of the surface", "atoms_like_it_with_itself": 2, "bond_lengths_ang": {"Mo": [2.15], "surface Al": [1.77]}, "height_over_the_clean_face's_outermost_heavy_atom_ang": 2.0, "binding_energy_eV": {"r²SCAN": 691.0, "HSE06": 691.01, "PBEsol": 690.95}, "shifts": [{"from": "free MoF6's F bonded to Mo", "eV": {"r²SCAN": -2.14, "HSE06": -2.2, "PBEsol": -2.14}, "initial-state_part_in_r²SCAN_eV": -1.82, "final-state_part_in_r²SCAN_eV": -0.32}], "in_r²SCAN": {"bader_charge_without_and_with_the_hole_e": [-0.78, -0.02], "species'_gain_of_bader_electrons_with_the_hole": 0.2, "range_of_the_like_atoms'_initial-state_shifts_from_this_one_eV": [0.0, 0.08], "correction_for_the_hole's_images_already_included_eV": 2.41}}, {"line": "F 1s", "atom": "F3", "which_is": "F in MoF6, bonded to Mo", "atoms_like_it_with_itself": 1, "bond_lengths_ang": {"Mo": [1.85]}, "height_over_the_clean_face's_outermost_heavy_atom_ang": 4.1, "rerun": "So r²SCAN and HSE06 were run again from r²SCAN's own ground state, which stops sooner, with less of that transfer, and those are the values here. Where a transfer is real, the first value may be the better one. PBEsol's correction for the images takes the new dipole too. At first r²SCAN gave 689.64 eV.", "doubt": "Its energy was slow to settle, probably as electrons drifted into a level that the hole pulls down. So every functional's value may include some or all of that transfer, and a measured line may be split, or lie higher. The hole draws much of an electron from the slab, although it lies over 4 Å above the surface. That state may be weak in a spectrum, whose main line would then lie higher.", "binding_energy_eV": {"r²SCAN": 689.86, "HSE06": 690.0, "PBEsol": 689.79}, "shifts": [{"from": "free MoF6's F bonded to Mo", "eV": {"r²SCAN": -3.28, "HSE06": -3.21, "PBEsol": -3.3}, "initial-state_part_in_r²SCAN_eV": -1.77, "final-state_part_in_r²SCAN_eV": -1.51}], "in_r²SCAN": {"bader_charge_without_and_with_the_hole_e": [-0.54, 0.06], "species'_gain_of_bader_electrons_with_the_hole": 0.49, "correction_for_the_hole's_images_already_included_eV": 2.53}}, {"line": "F 1s", "atom": "F4", "which_is": "F in MoF6, bonded to Mo", "atoms_like_it_with_itself": 3, "bond_lengths_ang": {"Mo": [1.83]}, "height_over_the_clean_face's_outermost_heavy_atom_ang": 2.9, "rerun": "So r²SCAN and HSE06 were run again from r²SCAN's own ground state, which stops sooner, with less of that transfer, and those are the values here. Where a transfer is real, the first value may be the better one. PBEsol's correction for the images takes the new dipole too. At first r²SCAN gave 690.34 eV.", "doubt": "Its energy was slow to settle, probably as electrons drifted into a level that the hole pulls down. So every functional's value may include some or all of that transfer, and a measured line may be split, or lie higher. ", "binding_energy_eV": {"r²SCAN": 690.55, "HSE06": 690.68, "PBEsol": 690.46}, "shifts": [{"from": "free MoF6's F bonded to Mo", "eV": {"r²SCAN": -2.59, "HSE06": -2.53, "PBEsol": -2.64}, "initial-state_part_in_r²SCAN_eV": -1.15, "final-state_part_in_r²SCAN_eV": -1.44}], "in_r²SCAN": {"bader_charge_without_and_with_the_hole_e": [-0.53, 0.06], "species'_gain_of_bader_electrons_with_the_hole": 0.38, "range_of_the_like_atoms'_initial-state_shifts_from_this_one_eV": [-0.26, 0.32], "correction_for_the_hole's_images_already_included_eV": 2.44}}, {"line": "O 1s", "atom": "O5", "which_is": "surface O bonded to Al, and to Mo of the species", "atoms_like_it_with_itself": 1, "bond_lengths_ang": {"Al": [1.92], "species Mo": [1.84]}, "height_over_the_clean_face's_outermost_heavy_atom_ang": 0.7, "rerun": "So r²SCAN and HSE06 were run again from r²SCAN's own ground state, which stops sooner, with less of that transfer, and those are the values here. Where a transfer is real, the first value may be the better one. PBEsol's correction for the images takes the new dipole too. At first r²SCAN gave 536.82 eV.", "doubt": "Its energy was slow to settle, probably as electrons drifted into a level that the hole pulls down. So every functional's value may include some or all of that transfer, and a measured line may be split, or lie higher. ", "binding_energy_eV": {"r²SCAN": 537.06, "HSE06": 537.17, "PBEsol": 537.04}, "shifts": [{"from": "the substrate's own line", "eV": {"r²SCAN": 1.72, "HSE06": 1.94, "PBEsol": 1.58}, "initial-state_part_in_r²SCAN_eV": 2.59, "final-state_part_in_r²SCAN_eV": -0.87}], "in_r²SCAN": {"bader_charge_without_and_with_the_hole_e": [-1.17, -0.77], "correction_for_the_hole's_images_already_included_eV": 2.33}}, {"line": "Al 2p3/2", "atom": "Al6", "which_is": "surface Al bonded to 3 O, and to F of the species", "atoms_like_it_with_itself": 1, "bond_lengths_ang": {"O": [1.73, 1.73, 1.73], "species F": [1.77]}, "height_over_the_clean_face's_outermost_heavy_atom_ang": 0.3, "binding_energy_eV": {"r²SCAN": 78.66, "HSE06": 78.62, "PBEsol": 78.53}, "shifts": [{"from": "the substrate's own line", "eV": {"r²SCAN": -0.04, "HSE06": 0.05, "PBEsol": 0.06}, "initial-state_part_in_r²SCAN_eV": -0.51, "final-state_part_in_r²SCAN_eV": 0.47}], "in_r²SCAN": {"bader_charge_without_and_with_the_hole_e": [2.49, 3.0], "correction_for_the_hole's_images_already_included_eV": 2.23}}, {"line": "Al 2p3/2", "atom": "Al7", "which_is": "surface Al bonded to 3 O, and to F of the species", "atoms_like_it_with_itself": 1, "bond_lengths_ang": {"O": [1.69, 1.7, 1.92], "species F": [1.72]}, "height_over_the_clean_face's_outermost_heavy_atom_ang": 0.6, "binding_energy_eV": {"r²SCAN": 79.49, "HSE06": 79.5, "PBEsol": 79.31}, "shifts": [{"from": "the substrate's own line", "eV": {"r²SCAN": 0.8, "HSE06": 0.92, "PBEsol": 0.83}, "initial-state_part_in_r²SCAN_eV": 0.34, "final-state_part_in_r²SCAN_eV": 0.46}], "in_r²SCAN": {"bader_charge_without_and_with_the_hole_e": [2.49, 2.98], "correction_for_the_hole's_images_already_included_eV": 2.3}}, {"line": "Al 2p3/2", "atom": "Al8", "which_is": "surface Al bonded to 5 O", "atoms_like_it_with_itself": 1, "bond_lengths_ang": {"O": [1.79, 1.84, 1.85, 1.86, 1.9]}, "height_over_the_clean_face's_outermost_heavy_atom_ang": -1.5, "binding_energy_eV": {"r²SCAN": 78.9, "HSE06": 78.82, "PBEsol": 78.71}, "shifts": [{"from": "the substrate's own line", "eV": {"r²SCAN": 0.21, "HSE06": 0.25, "PBEsol": 0.23}, "initial-state_part_in_r²SCAN_eV": 0.07, "final-state_part_in_r²SCAN_eV": 0.14}], "in_r²SCAN": {"bader_charge_without_and_with_the_hole_e": [2.5, 2.95], "correction_for_the_hole's_images_already_included_eV": 2.11}}], "agreement_of_the_functionals": {"shifts_whose_sign_they_agree_on": 6, "shifts_whose_sign_they_disagree_on": 0, "other_shifts_within_0.1_eV_of_zero_in_one_or_more": 1, "their_mean_span": "0.13 eV, or 8% of the shifts' mean size"}, "clean_face's_top_atoms'_binding_energies_in_r²SCAN_eV": ["Al bonded to 3 O, 0.0 Å deep: 79.04", "O bonded to 3 Al, 0.1 Å deep: 535.48", "Al bonded to 6 O, 1.0 Å deep: 78.19", "Al bonded to 6 O, 1.3 Å deep: 78.65"], "structure": {"about": "In Å, with z along the outward normal. The atoms with lines are numbered, and the rest of the species and the slab's nearest atoms follow.", "cell_ang": [[12.576, 0.0, 0.0], [-6.288, 10.891, 0.0], [0.0, 0.0, 21.0]], "atoms": ["Mo1 0.00 0.00 0.00", "F2 0.17 2.07 -0.54", "F3 -0.24 0.92 1.59", "F4 1.76 0.35 0.35", "O5 0.27 -0.32 -1.79", "Al6 0.01 2.74 -2.18", "Al7 0.93 -2.12 -1.92", "Al8 1.88 0.82 -4.03", "F -0.87 -1.38 0.82", "F 1.13 -1.97 -0.21", "F -1.73 0.54 -0.38", "O 2.40 -2.43 -2.70", "O -0.39 -2.92 -2.63", "O 1.52 2.15 -2.81", "O -0.27 4.38 -2.64", "O -1.28 1.75 -2.76", "O 3.02 1.91 -4.88", "O 0.22 1.12 -4.81", "O 2.17 -0.83 -4.82", "O 3.08 0.19 -2.70", "Al -1.00 0.23 -3.59", "O -2.06 -0.89 -2.69", "Al 2.66 3.34 -3.53", "Al 3.53 -1.35 -3.53", "O 1.50 -4.85 -2.63", "Al -3.62 -0.30 -2.41", "Al -0.01 -4.44 -3.52", "Al 4.42 1.22 -2.49", "Al -1.78 4.86 -3.49", "O 2.28 4.83 -2.63", "O 4.68 -0.36 -4.80", "O 1.31 3.82 -4.83", "O -1.53 3.44 -4.83", "Al 2.67 -3.94 -3.81", "O -2.94 3.77 -2.65"]}, "run_times": ["the ground state of a slab in VASP, in PBEsol and then r²SCAN and then HSE06, with its answer to a field (147 atoms): 2,249 s on 16 vCPUs (AMD EPYC).", "a core hole of a slab in VASP, in PBEsol and then r²SCAN and then HSE06, 8 runs (147 atoms): 1,229 to 2,505 s each on 16 vCPUs (AMD EPYC).", "a core hole of a slab in VASP, in r²SCAN and then HSE06, 3 runs (147 atoms): 1,575 to 2,064 s each on 16 vCPUs (AMD EPYC, Intel Xeon)."]}